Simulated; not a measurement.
{"formula": "CsHgNiCl6", "space_group": "C2", "property": "band gap", "method": {"name": "HSE06, without phonons or spin–orbit coupling", "program": "dft", "known_error": "In our tests on 44 magnetic insulators of 3d metals, HSE06 missed the measured gap, mostly an edge of absorption, by 0.7 eV on average, and was usually too wide."}, "notes": ["Whether the gap is direct is judged in the zone of the magnetic cell, which is twice as large as the crystal's primitive cell and folds its bands.", "HSE06 can hold up moments and open a false gap in a compound that is really a metal, as many with one d electron or a mixed valence are.", "HSE06 with spin–orbit coupling isn't set up here for magnets.", "Spin–orbit coupling, which is left out, may change this gap.", "The remaining notes are on the crystal's structure and ground state.", "The ground state's two gaps alone don't show whether spin–orbit coupling has inverted the bands.", "r²SCAN+U+rVV10 can choose the wrong magnetic order, or give one to a crystal that really has none."], "caution": "The crystal's structure or ground state is in some doubt; see the notes after the results.", "values": {"band_gap_eV": 0.77, "gap_type": "indirect", "least_direct_gap_eV": 0.84, "band_gap_with_spin_orbit_eV": null, "sizes_of_the_largest_moments_within_atomic_spheres_μB": {"Ni": 1.64, "Cl": 0.16, "Hg": 0.12}}, "structure": {"cell": {"a": 6.715, "b": 10.731, "c": 7.775, "beta": 92.65}, "sites": [["Cs", "2a", 0, 0, 0], ["Hg", "2b", 0, 0.6797, 0.5], ["Ni", "2b", 0, 0.336, 0.5], ["Cl", "4c", 0.1303, 0.4976, 0.6824], ["Cl", "4c", 0.1626, 0.1987, 0.6931], ["Cl", "4c", 0.2055, 0.8335, 0.6754]], "relaxed_in": "r²SCAN+U+rVV10 (U = 2.4 eV on Ni)", "starting_structure": "a calculated one from the Alexandria database"}, "ground_state": {"method": "r²SCAN+U+rVV10", "program": "dft", "energy_above_hull_meV_per_atom": 130, "band_gap_eV": 0.3, "band_gap_with_spin_orbit_eV": 0.29, "magnetic_order": "antiferromagnetic", "kind_of_order_is_decided_in_this_method": false}, "notes_on_the_results": {"notes": ["The remaining notes are on the crystal's structure and ground state.", "The magnetic order is undecided, since the lowest states are too close to rank with confidence.", "The gap depends on the order: in r²SCAN+U+rVV10 and on the same k-points, another state, with a net moment of 1.0 μB per formula unit, has a gap that is 0.11 eV narrower."]}, "run_times": {"this_property": ["HSE06 single point with band energies, 3 runs (18 atoms, 12 k-points, spin-polarised): from 7.6 min (bands at 1 k-point) to 15 min (bands at 14 k-points) on 32 vCPUs, summing to 33 min.", "PBEsol+U single point, 2 runs (18 atoms, 6 k-points, spin-polarised): 21 to 35 s each on 4 vCPUs (AMD EPYC).", "PBEsol+U search for the lowest filling of the orbitals (18 atoms, 6 k-points, spin-polarised, light settings): 28 s on 4 vCPUs (AMD EPYC).", "Together these used 18 vCPU-hours."]}}